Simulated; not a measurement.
{"formula": "Bi2SbTe3", "space_group": "P-3m1", "property": "optical response and colour of a metal", "method": {"name": "r²SCAN+rVV10", "program": "dft", "known_error": "In our tests on 21 metals, its reflectance near 633 nm missed the measured one by 4 percentage points in the median, but by 19 to 28 in copper, TiN and AuAl₂, and in an earlier test by 38 in VN."}, "notes": ["The spectrum is that of independent particles, without local fields or spin–orbit coupling. The free electrons' damping isn't calculated, but taken as 0.1 eV. The transitions between bands are smeared by 0.1 eV, and their lifetimes, which would smooth peaks and dips, are left out.", "A reflectance is a flat surface's at normal incidence, and the colour is that of its mirror reflection in daylight. They and ε are means over polarisations. The film is free-standing and has that mean ε, and the sunlight is AM1.5G. The sphere is far smaller than the wavelength, and a value for a range is a mean over photon energy.", "Local fields would change ε most for light polarised perpendicular to its layers."], "caution": "Some of these results are doubtful; see the notes after them.", "structure": {"cell": {"a": 4.379, "c": 24.576}, "sites": [["Bi", "2d", "1/3", "2/3", 0.0341], ["Bi", "2d", "1/3", "2/3", 0.7869], ["Sb", "2c", 0, 0, 0.3745], ["Te", "2c", 0, 0, 0.142], ["Te", "2d", "1/3", "2/3", 0.2955], ["Te", "2d", "1/3", "2/3", 0.5587]], "relaxed_in": "r²SCAN+rVV10", "starting_structure": "a calculated one from the Open Quantum Materials Database"}, "values": {"unscreened_plasma_energy_of_free_electrons_eV": null, "polarisation_of_plasmon_and_onset": "none, as they are those of the mean ε", "lowest_plasmon_eV": null, "interband_onset_eV": null, "reflectance_percent": {"450 nm": 75, "550 nm": 72, "633 nm": 70, "650 nm": 69}, "permittivity_at_633_nm": {"ε1": 1.7, "ε2": 58}, "interband_ε2": {"0.5 eV": 25, "0.75 eV": 26, "1 eV": 27, "1.25 eV": 32, "1.5 eV": 43, "2 eV": 56, "3 eV": 14, "5 eV": 2.3}, "colour_CIELAB": {"L*": 88, "a*": -1, "b*": -3, "C*": 3}, "sunlight_absorbed_by_an_opaque_piece_percent": 34, "daylight_through_a_10_nm_film_percent": 7, "width_of_hyperbolic_range_eV": 0.0, "absorption_of_a_small_sphere_in_water_um2_per_um3": {"400 to 700 nm": 7.0, "700 to 1350 nm": 1.7}, "mean_interband_ε2_from_800_to_2500_nm": 30}, "ground_state": {"method": "r²SCAN+rVV10", "program": "dft", "energy_above_hull_meV_per_atom": 58, "magnetic_order": "none"}, "notes_on_the_results": {"notes": ["In this method it is a semimetal, whose few free carriers depend on how the Fermi level is smeared. Their plasma energy comes out about 0.4 eV (0.5 across c and 0.3 along c), which is too rough to count as a value, and the plasmon gets none either.", "Up to 8 eV, the mean ε₂ of the transitions between bands has local peaks of 58 at 1.8 eV and 5.7 at 7.3 eV. It is already over 1 at 0.3 eV, the lowest energy that is looked at, so no onset is given.", "At 633 nm, by axis, ε is −7.7 + 53i across c and 21 + 69i along c.", "Between 0.5 and 5 eV, a small sphere of it in water absorbs with its most prominent peak at 4.87 eV, where its cross-section for each volume is 220 μm² per μm³ and ε is −3.9 + 1.8i for the polarisation that absorbs most. The sphere's plasmon needs ε₁ near −3.5 and a small ε₂.", "From 1.86 eV to 2.11 eV, ε₁ is negative for one polarisation and positive for another, and that is the widest of several such stretches. But to count as hyperbolic it has to be larger in size than ε₂ in both, and no such range is 0.05 eV wide. Within that stretch it comes nearest at 2.00 eV, where ε is −9.5 + 49i across c and 13 + 69i along c.", "The remaining notes are on the crystal's structure and ground state.", "Another structure of this formula, one from OQMD in space group P-3m1 too but with its atoms arranged differently, lies 51 meV per atom below the crystal.", "The ground state's bands, in r²SCAN+rVV10, touch or overlap only slightly, and that functional can close a real gap.", "Spin–orbit coupling takes the ground state's density of states at the Fermi level from 0.03 to 0.05 per eV per atom."]}, "run_times": {"this_property": ["r²SCAN+rVV10 single point with independent-particle optics (12 atoms, 144 k-points, 202 bands, k·p interpolation between the k-points): 1.9 min on 4 vCPUs (AMD EPYC)."]}}